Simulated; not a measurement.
{"formula": "YbPd3B", "space_group": "Pm-3m", "property": "optical response and colour of a metal", "method": {"name": "r²SCAN", "program": "dft", "known_error": "In our tests on 21 metals, its reflectance near 633 nm missed the measured one by 4 percentage points in the median, but by 19 to 28 in copper, TiN and AuAl₂, and in an earlier test by 38 in VN."}, "notes": ["The spectrum is that of independent particles, without local fields or spin–orbit coupling. The free electrons' damping isn't calculated, but taken as 0.1 eV. The transitions between bands are smeared by 0.1 eV, and their lifetimes, which would smooth peaks and dips, are left out.", "A reflectance is a flat surface's at normal incidence, and the colour is that of its mirror reflection in daylight. They and ε are means over polarisations. The film is free-standing and has that mean ε, and the sunlight is AM1.5G. The sphere is far smaller than the wavelength, and a value for a range is a mean over photon energy. The dip is the lowest clear local minimum from 390 to 750 nm, and its place is only rough.", "The lowest plasmon is taken as the first energy at which ε₁ rises through zero with an ε₂ under 2, or under 5 if that zero is sharp. The strongest peak of energy loss can lie far higher. Over 8 eV ε₁ often grazes zero, so the plasmon can be many eV wide, and another zero could have counted. Its energy hasn't been tested against measurement.", "The remaining notes are on the crystal's structure and ground state.", "r²SCAN binds trivalent Yb too weakly, by about 0.6 eV for each Yb atom beyond its usual error, and divalent YbCl₂ by 0.4, in our tests against measurement. It also puts Yb's filled 4f levels too high, which narrows the gap of a compound of divalent Yb or closes it.", "r²SCAN can give a metal moments that are too large, or that the real one lacks, and can choose the wrong order."], "caution": "Some of these results are doubtful; see the notes after them.", "structure": {"cell": {"a": 4.275}, "sites": [["Yb", "1a", 0, 0, 0], ["Pd", "3c", 0, 0.5, 0.5], ["B", "1b", 0.5, 0.5, 0.5]], "relaxed_in": "r²SCAN", "starting_structure": "a calculated one from the Materials Project"}, "values": {"unscreened_plasma_energy_of_free_electrons_eV": 3.4, "least_unscreened_plasma_energy_over_polarisations_eV": 3.24, "lowest_plasmon_eV": 12.9, "interband_onset_eV": null, "reflectance_percent": {"450 nm": 49, "550 nm": 54, "633 nm": 47, "650 nm": 45}, "permittivity_at_633_nm": {"ε1": 6.2, "ε2": 18}, "dip_in_reflectance": {"wavelength_nm": 720, "reflectance_percent": 37}, "interband_ε2": {"0.5 eV": 62, "0.75 eV": 39, "1 eV": 23, "1.25 eV": 14, "1.5 eV": 10, "2 eV": 18, "3 eV": 7.6, "5 eV": 5.1}, "colour_CIELAB": {"L*": 78, "a*": -8, "b*": 4, "C*": 9}, "sunlight_absorbed_by_an_opaque_piece_percent": 44, "daylight_through_a_10_nm_film_percent": 25, "absorption_of_a_small_sphere_in_water_um2_per_um3": {"400 to 700 nm": 21, "700 to 1350 nm": 9.5}, "mean_interband_ε2_from_800_to_2500_nm": 27}, "ground_state": {"method": "r²SCAN", "program": "dft", "energy_above_hull_meV_per_atom": 148, "magnetic_order": "antiferromagnetic"}, "notes_on_the_results": {"notes": ["The DFT code found the electrons' ground state again for the spectrum, with its own PAW datasets, at the structure that an earlier build had relaxed. Its warning of lost_moment is only that some moments ended smaller than they began. We checked that they keep the ground state's order, and roughly its sizes. The spectrum's ε₁ includes, at each photon energy, the part from the empty bands above those that are summed, and from the atoms' cores where their datasets allow that.", "The free electrons' plasma energy is 3.40 eV (3.5 along a, 3.5 along b and 3.2 along c). The mean ε₁ first rises through zero at 1.62 eV, but with an ε₂ of 9.6 that is too damped to count as a plasmon. The lowest zero that is sharp, or has little loss, is the plasmon at 12.90 eV.", "Up to 8 eV, the mean ε₂ of the transitions between bands has local peaks of 19 at 2.2 eV and 6.4 at 5.8 eV. It is already over 1 at 0.3 eV, the lowest energy that is looked at, so no onset is given. A clear window, in which it stays under 1 just above the plasmon, is looked for only where the plasmon lies under 5 eV.", "Between 0.5 and 5 eV, a small sphere of it in water absorbs with its most prominent peak at 1.58 eV, where its cross-section for each volume is 16 μm² per μm³ and ε is −1.4 + 9.7i for the polarisation that absorbs most. By 5 eV that cross-section has risen further, to 52. The sphere's plasmon needs ε₁ near −3.5 and a small ε₂.", "From 3.90 eV to 3.96 eV, ε₁ is negative for one polarisation and positive for another. But to count as hyperbolic it has to be larger in size than ε₂ in both, and no such range is 0.05 eV wide. Within that stretch it comes nearest at 3.92 eV, where ε is −0.13 + 7.5i along a and 0.16 + 7.4i along c.", "These are the figures of the magnetic order that is given, and can change much with that order. The plasma energy and colour can be far off if the moments are false. Correlation, which makes the electrons of a narrow f band heavier, is left out, so the real plasma energies are probably lower. Its magnetic order, with its orbitals, has less symmetry than the structure, and so adds to any difference between polarisations. Domains, or warmth, would average that part out. r²SCAN misplaces the f levels of Yb, so the transitions from or to them are unreliable."]}, "run_times": {"this_property": ["r²SCAN single point with independent-particle optics (10 atoms, 512 k-points, 90 empty bands, k·p interpolation between the k-points, spin-polarised): 2.9 min on 16 vCPUs (Intel Xeon)."]}}